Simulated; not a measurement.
{"formula": "Ba3F8", "space_group": "Cm", "property": "refractive index and optical absorption", "method": {"name": "r²SCAN by independent particles, moved to HSE06's gap, without excitons, local fields, phonons or spin–orbit coupling", "program": "dft", "known_error": "We have no test on magnets, and in our tests on 54 other crystals with direct gaps over 1.2 eV, it missed the refractive index measured below the gap by 3% on average."}, "notes": ["The onsets share the error of HSE06's gap. We have no test on such magnets, and in our tests on 44 magnetic insulators of 3d metals HSE06 missed the measured gap by 0.7 eV on average.", "Coordinates of k are in the reciprocal axes of the conventional cell.", "The remaining notes are on the crystal's structure and ground state.", "Where the moments lie on non-metals, the gap in r²SCAN can be far narrower than a hybrid functional's.", "r²SCAN can choose the wrong magnetic order, or give one to a crystal that really has none."], "caution": "Some of these results are doubtful; see the notes after them.", "structure": {"cell": {"a": 7.738, "b": 11.626, "c": 4.328, "beta": 94.58}, "sites": [["Ba", "2a", 0, 0, 0], ["Ba", "4b", 0.0308, 0.3181, 0.4941], ["F", "2a", 0.4301, 0, 0.1047], ["F", "2a", 0.6386, 0, 0.8808], ["F", "4b", 0.1124, 0.2192, 0.0089], ["F", "4b", 0.2144, 0.0832, 0.5301], ["F", "4b", 0.3554, 0.3732, 0.4862]], "relaxed_in": "r²SCAN", "starting_structure": "a calculated one from the Alexandria database"}, "values": {"refractive_index_at_long_wavelengths": 1.6, "electronic_permittivity": 2.57, "refractive_index_at_589_nm": 1.65, "refractive_index_at_589_nm_by_polarisation": {"at 40° from c": 1.53, "along b": 1.68, "at 36° from a": 1.73}, "birefringence_at_long_wavelengths": 0.16, "birefringence_at_589_nm": 0.206, "abbe_number": 14, "onset_of_direct_absorption_at_1_per_μm_eV": 3.28, "onset_above_band_gap_eV": 0.04, "onset_of_direct_absorption_at_10_per_μm_eV": 3.48, "direct_absorption_at_589_nm_per_μm": 0, "efficiency_of_an_ideal_solar_cell_0.5_μm_thick_by_direct_absorption_percent": 2.4}, "ground_state": {"method": "r²SCAN", "program": "dft", "energy_above_hull_meV_per_atom": 74, "magnetic_order": "ferromagnetic", "kind_of_order_is_decided_in_this_method": false}, "notes_on_the_results": {"notes": ["Every transition is moved up by 1.75 eV, which makes the least direct gap 3.25 eV, as in HSE06. That is also its band gap, to within 0.02 eV.", "The transition across r²SCAN's least direct gap, at the zone-boundary point k = (0, 1, 0), is weak: its Kane energy 2|p|²/m is 0.02 eV, as a mean over polarisations. No transition at that point up to 3.0 eV higher has a mean Kane energy of 1 eV.", "Some polarisation reaches 1 per μm at 3.25 eV, and at 3.34 eV all of them do, a spread of 0.09 eV. The first polarisation lies at 5° from a and the last nearly perpendicular to the ab plane, 88° apart.", "Up to 10 eV, the mean ε₂, smoothed by 0.1 eV, has peaks of 2.0 at 3.6 eV, 2.0 at 5.2 eV and 2.2 at 5.8 eV.", "The shift exceeds the gap that it corrects, so the strength of the absorption near the edge is uncertain. Where that absorption is strong, the index is uncertain too, even at long wavelengths. In a magnet one shift for all transitions is crude, and those within an ion's own shell, which colour many such crystals, are missing.", "The remaining notes are on the crystal's structure and ground state.", "The magnetic order is undecided, since the lowest states are too close to rank with confidence."]}, "run_times": {"this_property": ["HSE06 single point with band energies (11 atoms, 45 k-points, bands at 6 k-points, spin-polarised): 55 s on 16 vCPUs (AMD EPYC).", "r²SCAN single point with independent-particle optics, 2 runs (11 atoms, 200 k-points, spin-polarised): 34 s (1 k-point for the optics, 31 empty bands) and 12 min (55 empty bands, k·p interpolation between the k-points) on 16 vCPUs (AMD EPYC).", "Together these used 3.6 vCPU-hours."]}}